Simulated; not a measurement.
{"material": "amorphous SiO₂/largely crystalline HfO₂ with an oxide layer of 75% Li and 25% W", "family": "dipole layers between amorphous silica and largely crystalline hafnia", "design": {"dopant": "Li", "codopant": "W", "share": 25}, "added_cations_1e14_per_cm2": {"Li": 5.44, "W": 1.81}, "method": "Learned potentials made this structure. NEP89 quenched the two films, and PET-MAD relaxed them, and then, with every mass set to 25 u, melted the middle of the stack at 5000 K, held it at 3200 K for 4.5 ps, cooled it to 1400 K in 9 ps and then to 100 K, and relaxed it. r²SCAN at 500 eV (PAW, Γ point, dipole correction) then relaxed it for up to 12 steps, towards 0.12 eV/Å. Atoms tagged 0 stayed where the potentials put them, and those tagged 2 moved as one body. The undoped stacks' and crystalline oxides' values were calculated beforehand in the DFT code, with the same PAW files. A threshold shift is the vacuum step of a blank, which is the same stack with a layer of HfO₂, less this stack's.", "check_against_measurements": "This method missed its check: for six elements, differences between mean shifts were 0.32 V off, where 0.25 was allowed and predicting no change gives 0.44. That supports a large change's direction, and not its size. The other quantities are unchecked. No measured shift was compared for Li. No measured shift was compared for W.", "limits": "There is no silicon channel, gate metal or fixed charge, and the layer was put at the interface by hand. The potentials have no explicit long-range electrostatics. PET-MAD's energies favour large dipoles more than r²SCAN's do, so it probably exaggerates differences between layers. The slab's free faces can set its gap. The melt's height is fixed by an assumed volume for each oxide, which the added thickness mostly repeats.", "note": "This is one small glass. Its step scatters from glass to glass by 0.6 to 1.2 V, depending on the layer, so only the mean of many is a prediction. A state's shares are as the DFT code divides it among the atoms, and another division would give other shares.", "zero_of_the_shifts": "The blank only adds HfO₂ to HfO₂, which should shift nothing, yet its vacuum step lies 0.26 ± 0.05 V from that of the stack with no layer, for an unknown cause. So the zero of these shifts is unsure by about that much, and those from the blank were mostly more negative than the measured ones.", "threshold_shift_of_all_cells_V": {"mean": -0.741, "standard_error": 0.079, "cells": 127, "mean_from_the_stack_with_no_layer": -0.474}, "r2SCAN": {"vacuum_step_hafnia_less_silica_eV": -0.145, "slab_gap_eV": 2.436, "highest_filled_state_shares": {"O": 0.94, "Si": 0.0, "Hf": 0.05, "Li": 0.0, "W": 0.0}, "lowest_empty_state_shares": {"O": 0.37, "Si": 0.01, "Hf": 0.07, "Li": 0.0, "W": 0.55}, "threshold_shift_V": -1.481, "largest_force_left_eV_per_angstrom": 0.114, "dopants": {"Li": {"effective_coordination_number": 2.84, "oxygen_bond_angstrom": 1.923, "share_of_its_oxygens_on_Si": 0.5, "share_of_its_oxygens_on_Hf": 0.44}, "W": {"effective_coordination_number": 4.2, "oxygen_bond_angstrom": 1.801, "share_of_its_oxygens_on_Si": 0.22, "share_of_its_oxygens_on_Hf": 0.56}}, "Si_O_Si_bridges": 41, "oxygens_on_one_Si": 14, "O_O_bonds": 0}, "structure_from_the_learned_potentials": {"cell_angstrom": [10.5, 10.5, 28.0], "elements": "O Si O O O O O O O O O O O Si Si Si O O Si Si O O O O Si Si O Si Si O Si O Si O O O O Si O Si Si O O O Si O O O O O Si O O O O O O O Si O Si O Si O O Si Si Si Si O O O O Hf O O O Hf O O O Hf O O Hf O O Hf Hf O O Hf O O O O Hf O O O O Hf Hf O Hf O Hf Hf O Hf O O O Hf O O Hf O O Hf O O O Hf Hf O Hf O O O O Hf Hf O O Hf O O O O O Hf O O Li O W O O O W Li Li O Li O O Li O O Li", "tags": "10011000111011110011001000001110011011000111110101101001111000011100110012112122211122112221111112212122222121121222112122112111221221122111222111111111111111111", "positions_angstrom": [[6.737, 6.474, 16.613], [8.002, 7.991, 5.967], [7.133, 3.147, 7.338], [7.873, 6.517, 9.289], [2.169, 6.231, 10.926], [8.863, 3.274, 5.43], [6.727, 7.056, 5.58], [1.797, 2.548, 8.417], [9.015, 6.498, 12.18], [6.508, 4.021, 14.461], [6.981, 8.199, 11.605], [3.029, 1.208, 6.503], [9.008, 0.613, 10.807], [7.832, 7.486, 15.925], [7.722, 3.166, 13.771], [2.337, 7.779, 11.451], [7.755, 9.486, 5.305], [6.931, 1.698, 5.081], [4.277, 8.593, 13.92], [6.095, 9.587, 11.8], [6.109, 5.636, 7.713], [7.339, 0.576, 7.441], [0.658, 4.55, 9.428], [2.779, 5.827, 8.318], [5.842, 5.8, 6.126], [6.678, 1.872, 8.208], [9.803, 2.257, 7.886], [6.895, 0.259, 5.882], [4.38, 8.878, 9.413], [0.954, 8.268, 11.997], [9.286, 5.811, 13.635], [10.271, 7.116, 8.098], [10.006, 3.238, 6.567], [2.546, 3.266, 12.816], [5.066, 2.694, 11.769], [5.298, 10.439, 5.885], [5.818, 5.373, 10.443], [7.742, 1.502, 11.161], [10.113, 4.796, 7.013], [2.876, 5.554, 6.719], [8.895, 7.682, 8.756], [7.089, 2.104, 9.759], [7.74, 2.843, 12.108], [5.111, 9.764, 10.534], [8.648, 8.039, 11.693], [0.226, 2.286, 10.477], [8.03, 8.326, 7.551], [3.198, 4.072, 10.192], [1.516, 6.285, 6.134], [8.373, 6.652, 14.65], [0.106, 0.601, 10.423], [4.183, 9.732, 8.05], [5.964, 0.93, 16.576], [0.881, 2.665, 5.918], [4.234, 6.1, 5.995], [9.225, 8.386, 10.184], [0.628, 1.238, 14.008], [2.896, 8.492, 10.028], [2.138, 5.196, 9.676], [3.01, 3.944, 6.525], [10.464, 6.344, 6.674], [6.355, 4.455, 5.31], [4.367, 0.51, 7.088], [8.981, 4.234, 13.739], [0.475, 10.41, 9.082], [6.258, 6.258, 9.19], [2.219, 2.569, 6.837], [7.271, 3.165, 5.725], [0.39, 2.951, 9.049], [5.312, 7.601, 9.155], [9.401, 7.14, 5.668], [5.075, 1.674, 7.991], [5.647, 4.154, 18.565], [9.071, 9.898, 22.491], [1.656, 0.498, 16.766], [0.489, 1.747, 19.209], [5.571, 8.435, 21.098], [9.107, 1.043, 18.827], [2.071, 0.658, 20.911], [2.072, 3.183, 21.1], [7.322, 0.692, 22.867], [0.635, 8.854, 16.518], [0.362, 5.831, 14.194], [2.072, 4.818, 17.751], [7.32, 7.316, 21.388], [3.82, 5.942, 22.859], [2.959, 5.158, 14.978], [5.193, 5.472, 15.098], [2.072, 9.9, 22.492], [3.822, 8.75, 22.919], [9.069, 0.652, 20.908], [3.742, 3.614, 17.936], [7.395, 1.908, 19.304], [9.004, 1.813, 16.957], [1.229, 8.643, 14.715], [2.058, 8.623, 17.976], [4.035, 0.536, 16.376], [3.822, 0.692, 22.863], [2.072, 8.433, 21.1], [10.46, 9.817, 18.604], [5.572, 5.909, 20.906], [2.001, 6.687, 18.643], [3.821, 2.067, 21.392], [9.071, 3.178, 21.103], [5.571, 4.652, 22.488], [7.318, 3.502, 22.918], [3.82, 7.319, 21.389], [7.744, 0.308, 15.979], [7.32, 8.75, 22.914], [8.972, 8.331, 18.817], [3.524, 2.163, 19.243], [0.323, 3.499, 22.918], [0.172, 7.208, 19.292], [5.572, 9.901, 22.491], [9.073, 8.429, 21.1], [0.319, 5.94, 22.868], [0.238, 1.589, 15.832], [8.001, 9.972, 18.047], [9.075, 5.902, 20.907], [1.966, 0.198, 18.853], [2.066, 5.907, 20.909], [3.822, 3.502, 22.917], [8.0, 1.764, 14.515], [0.348, 9.752, 13.325], [0.321, 7.313, 21.393], [5.375, 9.519, 13.207], [5.686, 6.113, 18.542], [9.805, 10.21, 15.633], [0.322, 8.749, 22.919], [7.321, 5.943, 22.859], [3.881, 10.399, 18.193], [2.071, 4.651, 22.491], [7.32, 2.065, 21.393], [1.007, 0.298, 11.721], [3.936, 6.945, 19.206], [0.322, 2.064, 21.392], [5.571, 3.184, 21.097], [7.293, 7.286, 19.216], [0.602, 3.642, 15.849], [9.187, 7.743, 16.885], [5.574, 0.658, 20.91], [9.071, 4.65, 22.491], [0.319, 0.69, 22.863], [3.658, 2.512, 16.352], [6.548, 3.752, 10.828], [9.061, 9.091, 12.831], [1.362, 5.242, 15.648], [5.024, 7.316, 14.553], [7.268, 8.926, 15.519], [4.464, 5.49, 16.929], [3.879, 3.926, 11.921], [1.338, 8.925, 8.878], [5.592, 0.662, 19.03], [3.465, 7.958, 12.614], [5.647, 6.494, 11.944], [4.612, 5.224, 12.964], [1.052, 6.74, 16.659], [6.906, 2.944, 17.931], [6.835, 0.472, 11.94], [3.677, 9.589, 15.03], [1.154, 2.084, 12.42]]}, "structure_after_r2SCAN": {"cell_angstrom": [10.5, 10.5, 28.0], "elements": "O Si O O O O O O O O O O O Si Si Si O O Si Si O O O O Si Si O Si Si O Si O Si O O O O Si O Si Si O O O Si O O O O O Si O O O O O O O Si O Si O Si O O Si Si Si Si O O O O Hf O O O Hf O O O Hf O O Hf O O Hf Hf O O Hf O O O O Hf O O O O Hf Hf O Hf O Hf Hf O Hf O O O Hf O O Hf O O Hf O O O Hf Hf O Hf O O O O Hf Hf O O Hf O O O O O Hf O O Li O W O O O W Li Li O Li O O Li O O Li", "tags": "10011000111011110011001000001110011011000111110101101001111000011100110012112122211122112221111112212122222121121222112122112111221221122111222111111111111111111", "positions_angstrom": [[6.592, 6.203, 16.528], [8.002, 7.991, 5.967], [7.133, 3.147, 7.338], [7.879, 6.503, 9.268], [2.197, 6.148, 10.908], [8.863, 3.274, 5.43], [6.727, 7.056, 5.58], [1.797, 2.548, 8.417], [9.011, 6.346, 12.136], [6.419, 3.788, 14.433], [6.954, 8.052, 11.545], [3.029, 1.208, 6.503], [9.024, 0.529, 10.77], [7.667, 7.25, 15.859], [7.681, 3.0, 13.76], [2.341, 7.697, 11.405], [7.755, 9.486, 5.305], [6.931, 1.698, 5.081], [4.299, 8.421, 13.876], [6.098, 9.454, 11.779], [6.109, 5.636, 7.713], [7.339, 0.576, 7.441], [0.646, 4.515, 9.436], [2.779, 5.827, 8.318], [5.842, 5.8, 6.126], [6.678, 1.872, 8.208], [9.803, 2.257, 7.886], [6.895, 0.259, 5.882], [4.357, 8.84, 9.396], [0.947, 8.141, 11.956], [9.211, 5.668, 13.619], [10.271, 7.116, 8.098], [10.006, 3.238, 6.567], [2.642, 2.915, 12.751], [5.133, 2.556, 11.586], [5.298, 10.439, 5.885], [5.84, 5.333, 10.428], [7.746, 1.393, 11.136], [10.113, 4.796, 7.013], [2.876, 5.554, 6.719], [8.895, 7.682, 8.756], [7.125, 2.048, 9.744], [7.728, 2.714, 12.094], [5.072, 9.684, 10.556], [8.619, 7.884, 11.676], [0.247, 2.195, 10.454], [8.03, 8.326, 7.551], [3.184, 3.984, 10.139], [1.516, 6.285, 6.134], [8.173, 6.483, 14.53], [0.112, 0.507, 10.353], [4.183, 9.732, 8.05], [5.856, 0.807, 16.464], [0.881, 2.665, 5.918], [4.234, 6.1, 5.995], [9.228, 8.33, 10.201], [0.457, 1.098, 13.9], [2.869, 8.427, 9.977], [2.145, 5.137, 9.657], [3.01, 3.944, 6.525], [10.464, 6.344, 6.674], [6.355, 4.455, 5.31], [4.367, 0.51, 7.088], [8.907, 4.093, 13.734], [0.441, 10.342, 8.984], [6.262, 6.247, 9.194], [2.219, 2.569, 6.837], [7.271, 3.165, 5.725], [0.384, 2.919, 9.056], [5.299, 7.575, 9.12], [9.401, 7.14, 5.668], [5.075, 1.674, 7.991], [5.442, 3.858, 18.465], [8.872, 9.569, 22.405], [1.504, 0.389, 16.66], [0.278, 1.521, 19.156], [5.372, 8.105, 21.012], [8.917, 0.799, 18.752], [1.872, 0.328, 20.825], [1.873, 2.853, 21.013], [7.123, 0.362, 22.781], [0.498, 8.711, 16.447], [0.238, 5.732, 14.237], [1.876, 4.652, 17.557], [7.122, 6.986, 21.301], [3.621, 5.613, 22.773], [2.843, 4.923, 14.889], [5.088, 5.243, 15.06], [1.873, 9.57, 22.406], [3.624, 8.421, 22.833], [8.87, 0.322, 20.822], [3.545, 3.402, 17.866], [7.167, 1.592, 19.223], [8.816, 1.579, 16.905], [1.203, 8.629, 14.665], [1.921, 8.518, 17.95], [3.932, 0.383, 16.289], [3.623, 0.363, 22.776], [1.873, 8.103, 21.014], [10.263, 9.606, 18.455], [5.373, 5.579, 20.82], [1.837, 6.584, 18.509], [3.622, 1.738, 21.306], [8.872, 2.848, 21.017], [5.373, 4.322, 22.402], [7.119, 3.172, 22.831], [3.621, 6.989, 21.303], [7.602, 0.072, 15.901], [7.121, 8.42, 22.828], [8.798, 8.088, 18.733], [3.134, 1.904, 19.081], [0.124, 3.17, 22.831], [-0.0, 6.974, 19.187], [5.373, 9.571, 22.405], [8.874, 8.1, 21.013], [0.12, 5.611, 22.781], [0.021, 1.416, 15.722], [7.782, 9.725, 17.967], [8.876, 5.572, 20.82], [1.845, 0.092, 18.738], [1.867, 5.577, 20.823], [3.623, 3.172, 22.831], [8.002, 1.587, 14.468], [0.294, 9.631, 13.243], [0.122, 6.983, 21.307], [5.426, 9.358, 13.21], [5.524, 5.833, 18.478], [9.645, 10.01, 15.536], [0.123, 8.419, 22.833], [7.122, 5.614, 22.773], [3.796, 10.221, 18.075], [1.872, 4.321, 22.404], [7.121, 1.735, 21.307], [1.026, 0.152, 11.624], [3.765, 6.657, 19.126], [0.123, 1.734, 21.305], [5.372, 2.855, 21.011], [7.121, 7.018, 19.127], [0.478, 3.437, 15.697], [9.024, 7.497, 16.805], [5.375, 0.329, 20.824], [8.873, 4.32, 22.405], [0.12, 0.36, 22.777], [3.556, 2.373, 16.26], [6.617, 3.715, 10.816], [9.004, 8.927, 12.826], [1.286, 5.034, 15.65], [4.98, 7.078, 14.443], [7.084, 8.694, 15.491], [4.29, 5.305, 16.874], [3.883, 3.711, 11.842], [1.311, 8.839, 8.842], [5.633, 0.141, 18.931], [3.499, 7.867, 12.529], [5.596, 6.372, 11.992], [4.564, 5.0, 12.914], [1.033, 6.661, 16.55], [6.626, 2.541, 17.772], [6.86, 0.328, 11.891], [3.683, 9.386, 14.988], [1.124, 1.914, 12.371]]}, "run_times": ["melt and quench of 2 cells with the learned potential PET-MAD, 64 runs (161 atoms): 2,930 to 5,419 s each on 4 vCPUs (AMD EPYC, Intel Xeon).", "r²SCAN relaxation, 127 runs (161 atoms): 95 to 744 s each on 16 vCPUs (AMD EPYC, Intel Xeon).", "HSE06 single point, 4 runs (161 atoms): 447 to 603 s each on 16 vCPUs (AMD EPYC, Intel Xeon)."]}